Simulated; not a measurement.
{"material": "Fe(110) on Si₃N₄(10−10) (α-silicon nitride structure)", "family": "metal films on covalent crystals", "design": {"metal": "Fe(110)", "substrate": "alpha-Si3N4(10-10)"}, "interface": "Fe(110) on Si₃N₄(10−10) (α-silicon nitride structure)", "metal_structure": "bcc", "model": "A clean film on a clean face, at 0 K. It is strained to a common cell with at least six of its atoms to a layer, and never to a smaller one or a multiple of that, even where the two lattices match, so it usually meets the face at many different sites. The work of adhesion is the work to part them, or twice the metal's surface energy if that is less. The contact angle follows from it by the Young–Dupré equation.", "method": "r²SCAN+rVV10 with PAW, in the DFT code. The learned potential PET-MAD searched for the face's reconstruction and the film's placing, and DFT relaxed the lowest that it found, with the ceramic's lower half held and the film's outer layers rigid. There is no dipole correction. The search had left different reconstructions on the slab's top and its underside, and the film was laid on each. The first is the top's, and the second is the underside's, copied to the top. The work is counted from the more stable interface, which is the first, to the lower of the two bare slabs and of the two free films. The structures, the distances and the work before the sides relax are that interface's. The ceramic's surface energy is that of a slab with the lower of those two reconstructions on both sides, by r²SCAN+rVV10, with its own PAW datasets and a smooth cutoff centred on 510 eV. The metal's surface energy is for the film's own strain, by r²SCAN+rVV10, with its own PAW datasets and a smooth cutoff centred on 510 eV. The crystal was strained in the plane as the film is, and its planes' spacing was relaxed. A slab of eight such planes, with one cell in the plane and so no room to reconstruct, was relaxed, and counted from that crystal. With no strain that method gives 2.83 J/m², against 2.84 at 450 eV in the DFT code. Each material's crystal and the ceramic's surface energy were calculated once beforehand, and aren't among this design's timed runs. The crystals are from the DFT code.", "check_against_measurements": {"summary": "This method failed its check. The work of adhesion was compared with published wetting, mostly read at second hand. Nearly all is of liquid drops, whose works were divided by 0.78, the median ratio of the liquids' measured tensions to the calculated surface energies. On 27 pairs, changes were 0.65 J/m² off, where 0.45 was allowed and predicting none gives 0.61, and the values were 0.7 J/m² too high on average, perhaps because the measured faces were oxidised. Changes of metal on one crystal were 0.44 off, against 0.70, and changes of crystal 0.92, against 0.36. The angle was not scored, and the height and the barrier are unchecked. Only six of the listed crystals were compared, and no film of Sb, Bi or a compound.", "properties": {}}, "warnings": ["PET-MAD has no spin and distorts iron films, so this placing is little better than random. A defect left in the film can lower the work by about 0.25 J/m².", "The pair was screened for reactions by a potential with no spin, which can miss this metal's."], "caution": "Some of these results are doubtful; see the notes after them.", "work_of_adhesion_J_per_m2": 2.52, "work_to_part_J_per_m2": 2.52, "work_to_part_before_sides_relax_J_per_m2": 4.38, "work_to_part_by_PET_MAD_J_per_m2": null, "given_back_as_sides_relax_J_per_m2": null, "contact_angle_degrees": 97, "metal_surface_energy_J_per_m2": 2.88, "ceramic_surface_energy_mean_of_both_faces_J_per_m2": 2.9, "first_layer_above_highest_ceramic_atom_angstrom": 1.77, "first_layer_to_nearest_ceramic_atom": {"Fe–Si": {"least_angstrom": 2.24, "mean_angstrom": 2.71, "film_atoms": 8, "film_atoms_near_the_least": 3, "near_means_within_angstrom": 0.35}, "Fe–N": {"least_angstrom": 1.94, "mean_angstrom": 2.68, "film_atoms": 8, "film_atoms_near_the_least": 2, "near_means_within_angstrom": 0.35}}, "in_the_top_angstrom_of_a_cell_of_the_bare_face": "5 N and 3 Si, for the reconstruction under the film", "area_angstrom2": 43.5, "film_principal_strains": [-0.0167, -0.0411], "angle_as_laid_between_film_shortest_in_plane_bond_and_face_shortest_repeat_degrees": 54.1, "k_mesh": [5, 3, 1], "electron_barrier_with_HSE06_edges_eV": 3.92, "ceramic_HSE06_gap_on_its_mesh_eV": 6.14, "barrier_range_over_the_middle_atoms_eV": 0.56, "barrier_definition": "The bulk's HSE06 conduction edge, lined up on the electrostatic potential at the slab's middle atoms, less the slab's r²SCAN+rVV10 Fermi level. The range is the span of those atoms' line-ups. That span is between single sites of a thin, relaxed slab, and isn't the mean's error. In 173 test designs the innermost atoms alone moved the mean by at most about 0.25 eV.", "crystals": ["Si₃N₄ is indexed in P31c, with a = 7.742 Å, c = 5.614 Å, as DFT relaxed it. It started from the Materials Project's entry mp-2245, which PET-MAD relaxed first."], "structure_relaxed_by_PET_MAD": {"cell_angstrom": [[0.0, 5.614, 0.0], [-7.742, 0.0, 0.0], [0.0, 0.0, 30.533]], "elements": ["Si", "Si", "N", "N", "N", "N", "N", "Si", "Si", "Si", "Si", "N", "N", "N", "N", "N", "N", "Si", "Si", "Si", "Si", "N", "N", "N", "N", "N", "Si", "Si", "Si", "Si", "N", "N", "N", "N", "N", "Si", "Si", "Si", "Si", "N", "N", "N", "N", "N", "N", "Si", "Si", "Si", "Si", "N", "N", "N", "N", "N", "Si", "Si", "Fe", "Fe", "Fe", "Fe", "Fe", "Fe", "Fe", "Fe", "Fe", "Fe", "Fe", "Fe", "Fe", "Fe", "Fe", "Fe", "Fe", "Fe", "Fe", "Fe", "Fe", "Fe", "Fe", "Fe", "Fe", "Fe", "Fe", "Fe", "Fe", "Fe", "Fe", "Fe"], "positions_angstrom": [[-2.397, 2.64, 6.534], [-4.316, 4.49, 6.71], [-6.486, 2.674, 5.5], [-5.366, 0.078, 5.989], [-3.924, 2.968, 5.928], [-1.309, 1.409, 6.053], [-1.311, 3.94, 6.152], [-0.106, 2.694, 6.346], [-1.415, 5.501, 6.854], [-6.213, 0.022, 7.577], [-5.227, 1.82, 6.013], [-3.04, 5.444, 7.486], [-5.354, 4.26, 8.086], [-0.1, 5.583, 8.052], [-7.652, 2.735, 8.14], [-5.274, 1.491, 8.033], [-2.644, 2.432, 8.268], [-3.626, 1.061, 8.594], [-6.079, 2.876, 8.725], [-1.23, 2.677, 9.21], [-0.337, 5.523, 9.775], [-1.194, 1.302, 10.279], [-1.208, 4.09, 10.213], [-3.872, 0.802, 10.279], [-6.017, 2.644, 10.432], [-6.566, 5.425, 10.652], [-5.442, 1.1, 10.974], [-2.522, 1.1, 11.358], [-6.393, 3.907, 11.523], [-1.592, 3.884, 11.894], [-2.736, 2.618, 12.202], [-2.223, 5.411, 12.457], [-7.754, 3.574, 12.544], [-5.064, 1.309, 12.661], [-5.114, 4.115, 12.689], [-4.199, 2.736, 13.146], [-5.172, 5.538, 13.662], [-2.267, 5.558, 14.175], [-7.551, 3.92, 14.222], [-6.737, 5.457, 14.373], [-1.45, 4.144, 14.758], [-3.872, 5.556, 14.81], [-3.937, 2.761, 14.885], [-1.47, 1.378, 14.681], [-6.754, 2.654, 15.124], [-7.576, 1.124, 15.158], [-2.274, 2.76, 15.402], [-5.268, 2.743, 16.039], [-4.071, 5.511, 16.523], [-5.13, 1.246, 16.993], [-5.243, 4.256, 16.974], [-0.033, 0.512, 16.731], [-2.097, 2.558, 17.106], [-2.638, 5.358, 17.45], [-1.439, 1.023, 17.608], [-6.382, 5.575, 17.53], [-5.37, 7.095, 19.097], [-3.303, 5.649, 19.264], [-8.927, 6.839, 19.746], [-7.088, 5.391, 19.591], [-5.181, 3.952, 19.254], [-3.236, 8.062, 19.37], [-9.489, 3.834, 18.547], [-7.393, 8.61, 19.234], [-4.78, 8.154, 21.112], [-2.901, 6.756, 21.233], [-8.84, 8.559, 21.118], [-6.886, 7.144, 21.068], [-5.016, 5.686, 20.993], [-3.065, 4.258, 21.078], [-8.694, 5.264, 21.208], [-6.689, 3.902, 21.172], [-5.47, 6.887, 23.015], [-3.534, 5.483, 23.015], [-9.341, 6.887, 23.015], [-7.405, 5.483, 23.015], [-5.47, 4.08, 23.015], [-3.534, 8.29, 23.015], [-9.341, 4.08, 23.015], [-7.405, 8.29, 23.015], [-5.47, 8.29, 25.033], [-3.534, 6.887, 25.033], [-9.341, 8.29, 25.033], [-7.405, 6.887, 25.033], [-5.47, 5.483, 25.033], [-3.534, 4.08, 25.033], [-9.341, 5.483, 25.033], [-7.405, 4.08, 25.033]]}, "structure_relaxed_by_DFT": {"cell_angstrom": [[0.0, 5.614, 0.0], [-7.742, 0.0, 0.0], [0.0, 0.0, 30.533]], "elements": ["Si", "Si", "N", "N", "N", "N", "N", "Si", "Si", "Si", "Si", "N", "N", "N", "N", "N", "N", "Si", "Si", "Si", "Si", "N", "N", "N", "N", "N", "Si", "Si", "Si", "Si", "N", "N", "N", "N", "N", "Si", "Si", "Si", "Si", "N", "N", "N", "N", "N", "N", "Si", "Si", "Si", "Si", "N", "N", "N", "N", "N", "Si", "Si", "Fe", "Fe", "Fe", "Fe", "Fe", "Fe", "Fe", "Fe", "Fe", "Fe", "Fe", "Fe", "Fe", "Fe", "Fe", "Fe", "Fe", "Fe", "Fe", "Fe", "Fe", "Fe", "Fe", "Fe", "Fe", "Fe", "Fe", "Fe", "Fe", "Fe", "Fe", "Fe"], "positions_angstrom": [[-2.397, 2.64, 6.534], [-4.316, 4.49, 6.71], [-6.486, 2.674, 5.5], [-5.366, 0.078, 5.989], [-3.924, 2.968, 5.928], [-1.309, 1.409, 6.053], [-1.311, 3.94, 6.152], [-0.106, 2.694, 6.346], [-1.415, 5.501, 6.854], [-6.213, 0.022, 7.577], [-5.227, 1.82, 6.013], [-3.04, 5.444, 7.486], [-5.354, 4.26, 8.086], [-0.1, 5.583, 8.052], [-7.652, 2.735, 8.14], [-5.274, 1.491, 8.033], [-2.644, 2.432, 8.268], [-3.626, 1.061, 8.594], [-6.079, 2.876, 8.725], [-1.23, 2.677, 9.21], [-0.337, 5.523, 9.775], [-1.194, 1.302, 10.279], [-1.208, 4.09, 10.213], [-3.872, 0.802, 10.279], [-6.017, 2.644, 10.432], [-6.566, 5.425, 10.652], [-5.442, 1.1, 10.974], [-2.522, 1.1, 11.358], [-6.393, 3.907, 11.523], [-1.589, 3.881, 11.896], [-2.736, 2.614, 12.205], [-2.234, 5.402, 12.442], [-7.747, 3.58, 12.545], [-5.07, 1.302, 12.66], [-5.116, 4.112, 12.69], [-4.205, 2.73, 13.144], [-5.164, 5.533, 13.67], [-2.252, 5.546, 14.159], [-7.537, 3.906, 14.228], [-6.718, 5.44, 14.403], [-1.442, 4.132, 14.731], [-3.852, 5.556, 14.8], [-3.934, 2.755, 14.879], [-1.436, 1.356, 14.644], [-6.754, 2.639, 15.147], [-7.569, 1.1, 15.191], [-2.255, 2.736, 15.343], [-5.261, 2.751, 16.058], [-4.07, 5.527, 16.519], [-5.125, 1.251, 17.0], [-5.243, 4.279, 16.956], [-0.042, 0.493, 16.784], [-2.031, 2.558, 17.018], [-2.666, 5.415, 17.475], [-1.467, 1.06, 17.642], [-6.349, 5.611, 17.57], [-5.206, 6.945, 19.4], [-3.091, 5.544, 19.446], [-8.985, 7.001, 19.843], [-7.24, 5.454, 19.715], [-5.194, 4.154, 19.4], [-3.164, 8.362, 19.572], [-9.146, 3.886, 18.282], [-7.207, 8.457, 19.659], [-5.178, 8.327, 21.553], [-3.238, 6.938, 21.619], [-9.07, 8.442, 21.65], [-7.132, 6.956, 21.677], [-5.186, 5.57, 21.57], [-3.311, 4.154, 21.607], [-9.068, 5.472, 21.636], [-7.075, 4.14, 21.706], [-5.183, 6.947, 23.692], [-3.248, 5.543, 23.692], [-9.054, 6.947, 23.692], [-7.118, 5.543, 23.692], [-5.183, 4.14, 23.692], [-3.248, 8.35, 23.692], [-9.054, 4.14, 23.692], [-7.118, 8.35, 23.692], [-5.183, 8.35, 25.711], [-3.247, 6.947, 25.711], [-9.054, 8.35, 25.711], [-7.118, 6.947, 25.711], [-5.183, 5.543, 25.711], [-3.247, 4.14, 25.711], [-9.054, 5.543, 25.711], [-7.118, 4.14, 25.711]]}, "notes_on_the_results": {"warnings": ["The first layer has been pulled out of shape. For 1 of its 8 Fe, the nearest atom of the film's other layers is 3.53 Å away, against 2.46 Å as it was laid. Parting the film just behind that layer wasn't calculated.", "The film lies on a reconstruction that, when bare, is 0.28 J/m² above the other. The work to part assumes that the face has time to rebuild as it's bared, and would be 2.80 J/m² if it hadn't. A film that is laid cold may stay on the lower reconstruction, where it takes 1.67 J/m² to part.", "The face's reconstructions come from short searches, so the film or the bare face may prefer yet another.", "To fit the cell, the film's area is reduced by over 5%. The metal's surface energy is that strained film's. The comparison with measurements used unstrained ones, so it doesn't test this one.", "The work to part, the contact angle and any cap on the work of adhesion are the strained film's too. A thick film or a drop would shed the strain, and its values would need a less strained cell."], "why_null": "work_to_part_by_PET_MAD_J_per_m2 and given_back_as_sides_relax_J_per_m2 weren't calculated for the slabs that give the work to part."}, "run_times": ["search of a film's placings with PET-MAD (88 atoms): 54 s on 16 vCPUs (Intel Xeon).", "r²SCAN+rVV10 relaxation of a slab, 5 runs (32 to 88 atoms): 68 to 2,388 s each on 16 vCPUs (Intel Xeon).", "r²SCAN+rVV10 single point of a bare slab, 2 runs (56 atoms): 14 to 19 s each on 16 vCPUs (AMD EPYC).", "r²SCAN+rVV10 single point of a bare film, with spin, in the DFT code, 2 runs (32 atoms): 53 to 141 s each on 16 vCPUs (Intel Xeon).", "r²SCAN+rVV10 single point of a joined cell, with spin, in the DFT code, 2 runs (88 atoms): 187 to 239 s each on 16 vCPUs (Intel Xeon).", "r²SCAN+rVV10 single point of a crystal (28 atoms): 23 s on 16 vCPUs (Intel Xeon).", "HSE06 single point of a crystal (28 atoms): 81 s on 16 vCPUs (Intel Xeon).", "search of a film's placings with PET-MAD (88 atoms): 108 s on 16 vCPUs (AMD EPYC).", "r²SCAN+rVV10 relaxation of a joined cell, with spin, in the DFT code (88 atoms): 1,087 s on 16 vCPUs (Intel Xeon).", "r²SCAN+rVV10 relaxation of a bare slab, 2 runs (56 atoms): 89 to 153 s each on 16 vCPUs (Intel Xeon).", "r²SCAN+rVV10 relaxation of a bare film, with spin, in the DFT code, 2 runs (32 atoms): 724 to 783 s each on 16 vCPUs (Intel Xeon).", "r²SCAN+rVV10 relaxation of a metal's crystal and slab, 2 runs (8 atoms): 56 to 159 s each on 16 vCPUs (AMD EPYC)."]}